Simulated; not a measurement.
{"formula": "KEuSiS4", "space_group": "P2_1", "property": "spontaneous polarisation and its reversal", "method": {"name": "r²SCAN, with a search for a non-polar structure from which the Berry phase could be followed, at 0 K", "program": "The DFT code, with our own scripts for that search", "known_error": "The error of these figures isn't known, since our tests against measurement counted no such run."}, "notes": ["The search went on to far references, which take a large shear, or a shift of over 1.2 Å for some atom or 0.56 Å as a root mean square.", "Of six far references that were found, DFT was given only the two that a learned potential, PET-OMat, chose after relaxing each itself. No value here is the potential's.", "References were sought only in the crystal's primitive cell. An antipolar order that needs a larger cell wasn't tried, and could lie far lower, even below the crystal.", "The remaining notes are on the crystal's structure and ground state.", "r²SCAN puts Eu's filled 4f levels too high, which narrows the gap of a compound of divalent Eu or closes it, and its volume can be 5% too small. It also binds trivalent Eu too weakly, by about 0.6 eV for each Eu atom beyond its usual error, in our test against measurement.", "Beside the open 4f shell of trivalent Ce, Eu or Yb, the gap in r²SCAN usually opens at the 4f levels, and was 4 to 8 times too narrow in our tests on five oxides.", "r²SCAN can choose the wrong magnetic order, or give one to a crystal that really has none."], "caution": "The crystal's structure or ground state is in some doubt; see the notes after the results.", "structure": {"cell": {"a": 6.569, "b": 6.721, "c": 8.583, "beta": 107.27}, "sites": [["K", "2a", 0.2308, 0, 0.4341], ["Eu", "2a", 0.2665, 0.0304, 0.9449], ["Si", "2a", 0.2822, 0.482, 0.1807], ["S", "2a", 0.0856, 0.4328, 0.9378], ["S", "2a", 0.0894, 0.4787, 0.3373], ["S", "2a", 0.4833, 0.7539, 0.772], ["S", "2a", 0.4654, 0.7469, 0.2064]], "relaxed_in": "r²SCAN", "starting_structure": "a measured one from the Crystallography Open Database"}, "values": {"spontaneous_polarisation_μC_per_cm2": null, "switching_barrier_upper_bound_meV_per_atom": null, "polar_well_depth_upper_bound_meV_per_atom": null, "ideal_switching_field_upper_bound_MV_per_cm": null}, "ground_state": {"method": "r²SCAN", "program": "dft", "energy_above_hull_meV_per_atom": 0, "magnetic_order": "ferromagnetic", "kind_of_order_is_decided_in_this_method": false}, "notes_on_the_results": {"notes": ["This run failed a check, so its figures are only in these notes, as calculated, and aren't given as values. In r²SCAN the crystal's own gap is only 0.06 eV, under our limit of 0.15 eV, below which a Berry phase may not be converged.", "No polarisation or barrier is given. The reference is a non-polar structure halfway to the reversed crystal, but it came out with no gap, or nearly none, which in a magnet may be a failing of the calculation. Each atom is taken straight to a nearby place of its kind in the reversed copy, so routes on which a group turns far, and most on which layers slide, aren't tried.", "Relaxed with its symmetry held, the reference has space group P2_1/m, and came out 11.3 meV per atom above the crystal.", "With its own axes and origin, it has a = 6.613 Å, b = 6.443 Å, c = 8.693 Å and beta = 107.22°, with K at 2e (0.2264, 0.25, 0.4361), Eu at 2e (0.2642, 0.25, 0.9451), Si at 2e (0.7224, 0.25, 0.8195), S at 2e (0.9052, 0.25, 0.0652), S at 2e (0.9108, 0.25, 0.6632) and S at 4f (0.495, 0.0022, 0.2218).", "This reference did relax, but we give no depth for the polar well where a calculation on its route failed or is in doubt.", "A far one, in space group Cmcm, lies 328 meV per atom above the crystal. It gives no polarisation, since it came out with no gap, or nearly none, which in a magnet may be a failing of the calculation.", "A far one, in space group P4/mbm, lies 405 meV per atom above the crystal. It gives no polarisation, since it came out with no gap, or nearly none, which in a magnet may be a failing of the calculation.", "The remaining notes are on the crystal's structure and ground state.", "Its Eu has a moment of about 6 μB, which marks it as trivalent, or nearly so. The real trivalent ion has no moment in its ground state, since its orbital moment, which is left out here, cancels its spin. r²SCAN also puts its one empty majority-spin 4f level at or just above the Fermi level, which closes any real gap or makes it far too narrow.", "The magnetic order is undecided, since the lowest states are too close to rank with confidence."]}, "run_times": {"this_property": ["r²SCAN relaxation, 7 runs (14 atoms, spin-polarised): from 28 s (120 k-points, 5 steps) to 86 s (105 k-points, 13 steps) on 16 vCPUs, summing to 6.5 min.", "r²SCAN single point (14 atoms, 240 k-points, spin-polarised): 20 s on 16 vCPUs (AMD EPYC).", "The learned potential PET-OMat, screening of polarisation-switching paths (14 atoms, 6 paths): 34 s on 4 vCPUs (Intel Xeon).", "Together these used 1.9 vCPU-hours."]}}